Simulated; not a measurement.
{"formula": "BaCaMgAsP", "space_group": "Cmc2_1", "property": "point defect", "of": {"defect": "K on Ba's site"}, "method": {"name": "HSE06 supercell at one k-point, with the atoms held where r²SCAN+rVV10 left them after a search in PBEsol, and corrected for its size", "program": "VASP 6.6.1, with our DFT code for the band gap and the permittivities, and pydefect 0.10.1 for the correction"}, "notes": ["Charges from +1 to −1 were calculated, in a supercell of 50 atoms whose images lie 11.3 Å apart. There, at one mean-value k-point, away from Γ, VASP relaxed ten defect structures with PBEsol, and then, with r²SCAN+rVV10, the best at each charge that the defect held. A relaxation stops, often at its first step in the second functional, once it is predicted to gain under 4 meV more in the first or 8 meV in the second, and that gain is counted. One that runs out of steps may have up to 50 meV left. The size correction (after Kumagai and Oba) uses a static permittivity of 14.7 to 17.4 by axis.", "Only the nearest neighbours are listed, so longer bonds may be left out.", "A shallow level's depth isn't the hybrid's own, since the model takes its mass and permittivity from the study in r²SCAN."], "caution": "Some of these results are doubtful; see the notes after them.", "values": {"host_band_gap_eV": 1.31, "stable_charges": [0, -1], "transition_levels": [{"charges": "0/-1", "above_valence_band_eV": 0.02, "below_conduction_band_eV": 1.29, "kind": "shallow acceptor"}]}, "structure": {"cell": {"a": 4.394, "b": 17.381, "c": 7.118}, "sites": [["Ba", "4a", 0, 0.2018, 0], ["Ca", "4a", 0, 0.0287, 0.309], ["Mg", "4a", 0, 0.4066, 0.1412], ["As", "4a", 0, 0.4443, 0.5171], ["P", "4a", 0, 0.1613, 0.5511]], "relaxed_in": "r²SCAN+rVV10", "starting_structure": "a calculated one from the Open Quantum Materials Database"}, "ground_state": {"method": "r²SCAN+rVV10", "program": "our DFT code", "energy_above_hull_meV_per_atom": 4, "magnetic_order": "none"}, "notes_on_the_results": {"notes": ["VASP then ran HSE06 on two of the defect's structures and on the perfect cell, with the atoms held. Those are the states that were stable in r²SCAN or might become so, and the hybrid hasn't tested any other charge. The valence-band top is the perfect cell's highest level, moved by r²SCAN's step from its k-point to the true top, and the gap of 1.3 eV is HSE06's by our DFT code.", "As the Fermi level rises through the gap, the defect's charge goes from 0 to −1. (0/−1) is shallow: no deeper state of its hole was found, and a hydrogen-like model with a calculated band mass of 0.44 free-electron masses binds it by roughly 0.023 eV. No positive state was found to be stable in the gap.", "Counting from the valence-band top, the study from r²SCAN+rVV10's energies, in the same gap, has (0/−1) shallow, about 0.023 eV from the valence-band top by a hydrogen-like model.", "At a charge of −1, it has 3 P at 3.31 to 3.38 Å, 2 As at 3.41 Å, 3 Mg at 3.64 to 3.84 Å and 1 Ca at 3.67 Å, where Ba had 3 P at 3.26 Å, 2 As at 3.36 Å, 3 Mg at 3.70 to 3.86 Å and 1 Ca at 3.73 Å.", "In HSE06 some of the charge is in a band at a charge of 0, so that state is left out.", "These further numbers aren't settled. A state at a charge of 0 isn't counted, since some of the charge is in a band. If it is counted, then by HSE06's own states, at 0 and −1, (0/−1) lies 0.09 eV above the valence-band top. The energy of so spread a hole depends on the cell. At its one k-point, the perfect crystal's highest filled level lies 0.13 eV below the valence-band top, and the hole gains up to 0.10 eV by exchange with itself.", "The remaining notes are on the crystal's structure and ground state.", "At its size, the gap in r²SCAN+rVV10 is typically 20 to 40% too narrow, by our tests, and can be under half the real one."], "on_the_method": {"known_error": "Only two deep acceptors' levels were checked, which were 0.06 and 0.13 eV deeper than measured."}}, "run_times": {"this_property": ["Our DFT code, r²SCAN single point, 2 runs (10 atoms): 15 s (40 k-points) and 27 s (162 k-points) on 4 vCPUs (AMD EPYC).", "Our DFT code, r²SCAN single point with band energies, 2 runs (10 atoms, 40 k-points): 12 s (bands at 8 k-points) and 29 s (bands at 63 k-points) on 4 vCPUs (AMD EPYC).", "Our DFT code, HSE06 single point with band energies (10 atoms, 48 k-points, bands at 2 k-points): 2.2 min on 16 vCPUs (Intel Xeon).", "Our DFT code, r²SCAN single point with band energies (10 atoms, 80 k-points, bands at 4 k-points): 15 s on 4 vCPUs (Intel Xeon).", "Our DFT code, r²SCAN DFPT Γ-point phonons, permittivity and Born charges with their ground state (10 atoms, 120 k-points, further k-points of its own for the field's response): 2.9 min on 16 vCPUs (Intel Xeon).", "pydefect, finite-size charge corrections, 10 runs: 2 to 3 s each on 4 vCPUs, summing to 25 s.", "Its runs, timed or not, include those on the perfect crystal, and the semilocal search for the defect's structures."]}}